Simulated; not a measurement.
{"formula": "MnNi9Al2", "space_group": "P4/mmm", "property": "Bader charges", "method": {"name": "r²SCAN, with Bader's analysis of the density", "program": "our DFT code", "known_error": "In our tests on over 100 crystals, our DFT code's and VASP's mean charges of an element differed by 0.01 e in the median, and by about 0.3 e at most, in perchlorates, where our DFT code's match a calculation with all the electrons."}, "notes": ["Sites are numbered by element in the order of the structure's list, and are given only where an element's atoms differ by 0.05 e or more.", "A Bader charge is not an oxidation state: in a salt it's usually smaller, and in an alloy it also counts how the atoms share the space.", "Our own script averages the atoms' charges, and gives any maximum of the density on a bond between two like atoms of a non-metal or metalloid to those atoms.", "Electrons between the atoms, as in an electride, count as an atom's unless the density has a maximum there.", "The remaining notes are on the crystal's structure and ground state.", "r²SCAN can give a metal moments that are too large, or that the real one lacks, and can choose the wrong order."], "values": {"mean_charges_e": {"Mn": 0.69, "Ni": -0.53, "Al": 2.04}, "charges_of_unlike_sites_e": {"Ni1": -0.23, "Ni2": -0.69, "Ni3": -0.66, "Ni4": -0.46}, "mean_basin_volumes_Å3": {"Mn": 10.0, "Ni": 12.5, "Al": 5.0}}, "structure": {"cell": {"a": 3.539, "c": 10.576}, "sites": [["Mn", "1a", 0, 0, 0], ["Ni", "1c", 0.5, 0.5, 0], ["Ni", "2e", 0, 0.5, 0.5], ["Ni", "2h", 0.5, 0.5, 0.3344], ["Ni", "4i", 0, 0.5, 0.1681], ["Al", "2g", 0, 0, 0.3341]], "relaxed_in": "r²SCAN", "starting_structure": "a calculated one from the Alexandria database"}, "ground_state": {"method": "r²SCAN", "program": "our DFT code", "energy_above_hull_meV_per_atom": 8, "magnetic_order": "ferromagnetic"}, "run_times": {"this_property": ["Our DFT code, r²SCAN single point with Bader charges (12 atoms, 726 k-points, spin-polarised): 1.7 min on 16 vCPUs (Intel Xeon)."]}}